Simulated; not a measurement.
{"formula": "Mg8Pt2In", "space_group": "C2/m", "property": "orbital make-up of the electronic states", "method": {"name": "r²SCAN, with Löwdin's projections of the states", "program": "our DFT code", "known_error": "In our tests on 61 crystals, our DFT code and VASP agreed within 0.05 eV on a centre and 1 point on a share nine times in ten, but another choice of orbitals often changes a share by 10 to 60% of itself, and typically moves a centre by 0.1 eV, or by 0.3 for an early metal's d and 0.7 for a metal's p."}, "notes": ["Our DFT code projects the states on free atoms' orbitals, made orthogonal by Löwdin's method, and our own script averages over energy, so counts and shares are approximate.", "A shell's centre is the mean energy of the middle 80% of its filled states, over all its element's atoms, and its marks are the means around their 10% and 90% points. Its count includes its share of the bonds, so a formally empty shell has one too.", "Energies are from the Fermi level, and states are counted down to −12 eV, or −17 for In 5s and In 5p. A shell may have gaps between its marks, so its centre is a mean and needn't be a level. Weight in a distant band can pull a mark far out, and the centre too.", "Densities of states are of both spins, and are converged to about 5%, except beside narrow peaks and in dips. Those at the Fermi level are averaged over about 0.1 eV, so beside a steep edge they take in its tail.", "These states are calculated without spin–orbit coupling, which would split In 5p and Pt 5d."], "caution": "Some of these results are doubtful; see the notes after them.", "structure": {"cell": {"a": 15.517, "b": 4.47, "c": 6.91, "beta": 114.52}, "sites": [["Mg", "4i", 0.1093, 0, 0.4641], ["Mg", "4i", 0.1782, 0, 0.9318], ["Mg", "4i", 0.3136, 0, 0.7213], ["Mg", "4i", 0.4722, 0, 0.2591], ["Pt", "4i", 0.3166, 0, 0.3269], ["In", "2a", 0, 0, 0]], "relaxed_in": "r²SCAN", "starting_structure": "a calculated one from the Alexandria database"}, "values": {"filled_shells": {"Pt 5d": {"electrons_per_atom": 9.5, "centre_eV": -3.42, "lower_mark_eV": -4.1, "upper_mark_eV": -2.5}, "In 5s": {"electrons_per_atom": 1.7, "centre_eV": -5.76, "lower_mark_eV": -7.7, "upper_mark_eV": -2.2}, "In 5p": {"electrons_per_atom": 3.8, "centre_eV": -2.37, "lower_mark_eV": -4.9, "upper_mark_eV": -0.5}}, "states_at_the_fermi_level_per_eV_per_atom": 0.31, "mean_states_per_eV_per_atom_in_ranges_from_the_fermi_level": {"−1.5 to 0 eV": 0.35, "−0.3 to 0 eV": 0.32, "0 to 0.3 eV": 0.31, "0 to 1.5 eV": 0.3}, "shares_at_the_fermi_level_percent": {"In 5p": 19, "Pt 5d": 7, "In 5s": 1, "the rest": 73}, "states_at_the_fermi_level_per_eV_per_atom_of_its_element": {"Pt 5d": 0.12, "In 5s": 0.051, "In 5p": 0.66}}, "ground_state": {"method": "r²SCAN", "program": "our DFT code", "energy_above_hull_meV_per_atom": 20, "magnetic_order": "none"}, "notes_on_the_results": {"notes": ["Within 1.5 eV of the Fermi level the density of states, per eV and atom and averaged over about 0.1 eV, is highest (0.40) at −1.45 eV. Within 1.5 eV of the Fermi level it is lowest (0.27) at +1.10 eV.", "The rest of the states lies in shells that aren't named, such as most elements' outer s, or in no orbital, as between the atoms. At the Fermi level it is so large that the named shells are a poor description. Most metals' empty p shells aren't projected on, so their neighbours' counts and shares take in part of that weight.", "The remaining notes are on the crystal's structure and ground state.", "The crystal's relaxation moved far from the starting structure.", "The crystal's relaxation began in space group P1 with 11 atoms in the primitive cell, and ended within 0.03 Å of the higher symmetry of space group C2/m."]}, "run_times": {"this_property": ["Our DFT code, r²SCAN single point with density of states (11 atoms, 240 k-points, 1,760-point k-mesh for the density of states): 91 s on 16 vCPUs (Intel Xeon)."]}}